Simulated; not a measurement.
{"formula": "NaLi3V4O12", "space_group": "C2", "property": "relaxed structure and formation energy", "method": {"name": "r²SCAN", "program": "dft", "known_error": "On oxides and halides in our tests, it missed measured formation enthalpies by 0.07 eV per atom and volumes by 1% on average. Its competing phases and elements may have used any of our builds. Put on one zero, their energies agreed within 0.13 meV per atom in nine of ten, but about one magnetic run in fifty ended in another state."}, "notes": ["DFT took every step of the relaxation. No distortion of lower symmetry was looked for, except any that an order of spins or orbitals brings, so the crystal may be unstable against one.", "The hull is built from a list of measured and predicted phases of these elements, in the same method. Most of those were relaxed by a learned potential and then loosely by DFT, which in a few left the potential's cell as it was.", "In our tests the cohesive energies of 22 transition metals missed by 0.4 eV per atom on average, and a compound carries its elements' errors in proportion.", "A label such as Li1 counts that element's sites, in the structure's order.", "The formation energy is relative to bcc Na, bcc Li, bcc V and O₂ molecules.", "Our list of phases has no other structure of this formula, so none was compared.", "In a chromate or an alkali metal's vanadate, the gap in r²SCAN can be too wide, as four were by 15 to 23% in our tests."], "caution": "Some of these results are doubtful; see the notes after them.", "values": {"formation_energy_eV_per_atom": -2.517, "energy_above_hull_meV_per_atom": 9, "cohesive_energy_eV_per_atom": 5.45, "band_gap_eV": 3.42, "gap_is_direct": false, "least_direct_gap_eV": 3.49, "density_g_per_cm3": 2.95, "volume_Å3_per_atom": 12.36, "magnetic_order": "none", "dimensions_of_bonding": 3, "is_polar": true, "nearest_neighbours_Å": {"V–O": 1.64, "Li–O": 1.92, "Na–O": 2.3}, "neighbours": {"Na": "8 O (6 at 2.30 to 2.52 and 2 at 3.09 Å) and 2 V at 3.10 Å [2 more O at 3.57 Å]", "Li1 and Li2": "6 O at 2.11 to 2.35 Å [LiO₆ octahedron, uneven bonds, angles 82 to 104°]", "Li3": "4 O (2 at 1.92 and 2 at 2.27 Å, the nearest two 102° apart) [LiO₄, with angles of 86, 99, 102 and 172°]", "V1 and V2": "4 O at 1.64 to 1.79 Å [VO₄ tetrahedron, angles 106 to 112°]", "O1": "1 V at 1.66 Å and 3 Li (1 at 1.92, 1 at 2.16 and 1 at 2.28 Å)", "O2": "1 V at 1.65 Å, 2 Li at 2.17 and 2.35 Å and 1 Na at 2.30 Å", "O3": "2 V at 1.77 and 1.78 Å (139° apart) and 1 Na at 3.09 Å", "O4": "1 V at 1.64 Å, 1 Li at 2.11 Å and 1 Na at 2.44 Å", "O5": "2 V at 1.79 Å (138° apart) and 1 Na at 2.52 Å", "O6": "1 V at 1.65 Å and 2 Li at 2.11 and 2.27 Å"}, "shortest_distances_of_other_pairs_Å": {"Li–Li": 2.93, "Li–V": 3.18, "V–V": 3.32, "Na–Li": 3.34}, "lowest_mixture_of_other_formulas": [{"formula": "LiVO3", "space_group": "C2/c", "share_of_atoms": 0.5, "formation_energy_eV_per_atom": -2.531, "structure_is_from": "the Materials Project"}, {"formula": "NaLiV2O6", "space_group": "C2/c", "share_of_atoms": 0.5, "formation_energy_eV_per_atom": -2.522, "structure_is_from": "the Materials Project"}], "energy_above_that_mixture_meV_per_atom": 9, "lower_form_from_a_second_start": {"space_group": "C2", "cell": {"a": 10.095, "b": 9.711, "c": 5.671, "beta": 112.28}, "sites": [["Na", "2a", 0, 0.0134, 0], ["Li", "2a", 0, 0.3228, 0], ["Li", "2b", 0, 0.2391, 0.5], ["Li", "2b", 0, 0.8958, 0.5], ["V", "4c", 0.1947, 0.6973, 0.9787], ["V", "4c", 0.3104, 1.0203, 0.5305], ["O", "4c", 0.1175, 0.3684, 0.3648], ["O", "4c", 0.1274, 0.2062, 0.894], ["O", "4c", 0.1256, 0.8469, 0.8622], ["O", "4c", 0.1345, 0.0129, 0.4281], ["O", "4c", 0.1332, 0.645, 0.2207], ["O", "4c", 0.1431, 0.5732, 0.7287]]}}, "structure": {"cell": {"a": 10.129, "b": 9.09, "c": 5.744, "beta": 110.8}, "sites": [["Na", "2a", 0, 0.0056, 0], ["Li", "2a", 0, 0.3833, 0], ["Li", "2b", 0, 0.1937, 0.5], ["Li", "2b", 0, 0.5157, 0.5], ["V", "4c", 0.2025, 0.6973, 0.9917], ["V", "4c", 0.209, 0.8834, 0.4978], ["O", "4c", 0.1156, 0.3831, 0.3962], ["O", "4c", 0.1236, 0.191, 0.8962], ["O", "4c", 0.1422, 0.8085, 0.7189], ["O", "4c", 0.1477, 0.0511, 0.4339], ["O", "4c", 0.1389, 0.7829, 0.2125], ["O", "4c", 0.1338, 0.5326, 0.9101]], "relaxed_in": "r²SCAN", "before_relaxation": {"source": "a calculated one from the Materials Project", "space_group": "C2", "cell": {"a": 10.317, "b": 8.993, "c": 5.923, "beta": 110.06}, "sites": [["Na", "2a", 0, 0, 0], ["Li", "2a", 0, 0.3738, 0], ["Li", "2b", 0, 0.204, 0.5], ["Li", "2b", 0, 0.5599, 0.5], ["V", "4c", 0.2102, 0.6942, 0.9957], ["V", "4c", 0.2132, 0.881, 0.4989], ["O", "4c", 0.1121, 0.3942, 0.4073], ["O", "4c", 0.1157, 0.1924, 0.9009], ["O", "4c", 0.1431, 0.776, 0.6962], ["O", "4c", 0.1442, 0.0511, 0.4554], ["O", "4c", 0.1453, 0.7947, 0.2032], ["O", "4c", 0.1461, 0.5215, 0.9557]]}}, "notes_on_the_results": {"notes": ["The crystal's relaxation moved far from the starting structure.", "Through its 8 O, Na shares edges with 3 Li and 4 V, and corners with 4 V. Through its 6 O, Li1 shares edges with 1 Na and 4 Li, and corners with 6 V. Through its 6 O, Li2 shares edges with 2 Na and 3 Li, and corners with 6 V. Through its 4 O, Li3 shares edges with 3 Li, and corners with 4 V. Through its 4 O, each V shares an edge with 1 Na, and corners with 1 Na, 4 Li and 2 V (V–O–V 138 to 139°).", "Started from a learned potential's guess instead, DFT relaxes the crystal into another form, with space group C2 and 12.86 Å³ per atom, which is 6 meV per atom lower, and which the energy above the hull doesn't count.", "Neighbours in that form: Na has 6 O (2 at 2.29, 2 at 2.36 and 2 at 2.47 Å) [NaO₆ octahedron, angles 80 to 100°]. Li1 and Li3 have 4 O at 1.93 to 2.02 Å [LiO₄, with angles of 91 to 154°]. Li2 has 6 O (2 at 2.06, 2 at 2.14 and 2 at 2.69 Å) [LiO₆ octahedron, uneven bonds, angles 71 to 106°]. V1 and V2 have 4 O at 1.64 to 1.78 Å [VO₄ tetrahedron]. O1 has 1 V at 1.65 Å and 2 Li at 2.01 and 2.06 Å. O2 has 1 V at 1.67 Å, 2 Li at 1.97 and 2.14 Å and 1 Na at 2.47 Å. O3 has 1 V at 1.64 Å, 1 Li at 2.02 Å and 1 Na at 2.36 Å. O4 has 1 V at 1.65 Å, 2 Li at 1.93 and 2.69 Å and 1 Na at 2.29 Å. O5 and O6 have 2 V at 1.78 Å (135 to 140° apart). The shortest Li–Li distance is 2.95 Å, Na–Li 3.00 Å, Li–V 3.25 Å, V–V 3.29 Å and Na–V 3.42 Å.", "The other values and the later notes are of the crystal, and not of that form.", "No moments survive from a start with parallel spins.", "The band gap is indirect, from Γ to a point near k = (0.77, 0.06, −0.23). The least direct gap lies at a point near k = (0.18, 0.04, −0.38). Here k is in the reciprocal axes of the conventional cell."]}, "run_times": {"relaxation_and_ground_state": ["The learned potential PET-OMat, first guess at the structure, which DFT may not use (20 atoms): 14 s on 4 vCPUs (AMD EPYC).", "r²SCAN single point, 2 runs (20 atoms, spin-polarised): 17 s (36 k-points) and 19 s (32 k-points) on 4 vCPUs (AMD EPYC).", "r²SCAN single point, 2 runs (20 atoms, 168 k-points): 5 to 6 s each on 16 vCPUs (AMD EPYC).", "r²SCAN relaxation, 4 runs (20 atoms): from 5 s (36 k-points, 2 steps) to 28 s (32 k-points, 15 steps) on 16 vCPUs, summing to 60 s.", "r²SCAN single point with band energies, 3 runs (20 atoms, 36 k-points): from 5 s (bands at 39 k-points) to 13 s (bands at 88 k-points) on 16 vCPUs, summing to 23 s.", "Together these used 28 vCPU-minutes."]}}